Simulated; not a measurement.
{"series": "Permittivity and gap: perovskite ATiO₃ with 1 In for Ti and 1 Ta for Ti in 8 formula units, in the lowest arrangement found, stress-free", "what_changes": "A", "about": "These values are gathered from the members' own records, and the series may have further members that aren't given here. A pair of members is compared in the methods that have both. The methods disagree on it if two put it in opposite orders, each by more than any stated margin, and it's otherwise too close to tell if one is within that margin. Signs are counted likewise. A percentage is null where the mean size is within the margin. Agreement between methods doesn't show that they're right.", "quantities": [{"quantity": "1000 over the mean static permittivity", "methods_and_checks": [{"for": ["Ba"], "about": "DFT in VASP at 0 K, in small ordered cells, from structures that the learned potential PET-MAD proposed. Each functional has its own relaxations. A ferroelectric cell's permittivity is that of one frozen domain. So a dopant or strain that makes it more polar can lower it here, and yet raise it at room temperature, by bringing the Curie point nearer. No such permittivity has a check against measurements. Of the checks against measurements that bear on such cells, r²SCAN+rVV10 passed 2 and missed 3, as the members' records say. It missed the check of changes with doping and alloying. A doped cell is one arrangement in one shape of cell, either of which can decide the sign of a change."}, {"for": ["Ca"], "about": "DFT in VASP at 0 K, in small ordered cells, from structures that the learned potential PET-MAD proposed. Each functional has its own relaxations. A ferroelectric cell's permittivity is that of one frozen domain. So a dopant or strain that makes it more polar can lower it here, and yet raise it at room temperature, by bringing the Curie point nearer. No such permittivity has a check against measurements. Of the checks against measurements that bear on such cells, r²SCAN+rVV10 passed 2 and missed 3, as the members' records say. It missed the check of changes with doping and alloying. A doped cell is one arrangement in one shape of cell, either of which can decide the sign of a change. Undoped CaTiO₃'s permittivity in r²SCAN+rVV10 is about 290 to 590 along its axes, against a measured 170 at room temperature (quoted by Železný and others)."}, {"for": ["Sr"], "about": "DFT in VASP at 0 K, in small ordered cells, from structures that the learned potential PET-MAD proposed. Each functional has its own relaxations. A ferroelectric cell's permittivity is that of one frozen domain. So a dopant or strain that makes it more polar can lower it here, and yet raise it at room temperature, by bringing the Curie point nearer. No such permittivity has a check against measurements. Of the checks against measurements that bear on such cells, r²SCAN+rVV10 passed 2 and missed 3, as the members' records say. It missed the check of changes with doping and alloying. A doped cell is one arrangement in one shape of cell, either of which can decide the sign of a change. Undoped SrTiO₃ is slightly ferroelectric here in r²SCAN+rVV10 and PBEsol, but not in the LDA, so a change that undoes this can raise its permittivity. The real crystal isn't polar even when cold, because of its ions' quantum motion, which is left out here."}], "members": [{"member": "Ba", "note": "As the cell repeats, its added Ta and In atoms form endless rows of sites under 4 Å apart. By formal charges, its ions' shifts give a polarisation in µC/cm² of 19.6 in r²SCAN+rVV10, 19.9 in PBEsol and 16.9 in the LDA. Its own record lists a doubt.", "r²SCAN+rVV10": 20.2, "PBEsol": 18.7, "LDA": 16.3}, {"member": "Ca", "note": "As the cell repeats, its added Ta and In atoms form endless rows of sites under 4 Å apart. By formal charges, its ions' shifts give a polarisation in µC/cm² of 8.8 in r²SCAN+rVV10, 10.2 in PBEsol and 6.1 in the LDA. Its own record lists a doubt.", "r²SCAN+rVV10": 8.1, "PBEsol": 8.5, "LDA": 7.3}, {"member": "Sr", "note": "As the cell repeats, its added Ta and In atoms form endless rows of sites under 4 Å apart. Its own record lists a doubt.", "r²SCAN+rVV10": 5.8, "PBEsol": 6.4}]}, {"quantity": "the permittivity between fields of ±1 MV/cm along the most polarisable axis", "methods_and_checks": ["DFT in VASP at 0 K, in small ordered cells, from structures that the learned potential PET-MAD proposed. Each functional has its own relaxations. Of the checks against measurements that bear on such cells, r²SCAN+rVV10 passed none and missed 1, as the members' records say. A doped cell is one arrangement in one shape of cell, either of which can decide the sign of a change."], "members": [{"member": "Ba", "note": "As the cell repeats, its added Ta and In atoms form endless rows of sites under 4 Å apart. The field switches it in every functional. Its own record lists a doubt.", "r²SCAN+rVV10": 120.0, "PBEsol": 125.0, "LDA": 176.0}, {"member": "Ca", "note": "As the cell repeats, its added Ta and In atoms form endless rows of sites under 4 Å apart. Its own record lists a doubt.", "r²SCAN+rVV10": 134.0, "PBEsol": 139.0, "LDA": 115.0}, {"member": "Sr", "note": "As the cell repeats, its added Ta and In atoms form endless rows of sites under 4 Å apart. The field switches it in r²SCAN+rVV10 and PBEsol. Its own record lists a doubt.", "r²SCAN+rVV10": 163.0, "PBEsol": 182.0}]}, {"quantity": "the gap, in eV", "methods_and_checks": ["DFT in VASP at 0 K, in small ordered cells, from structures that the learned potential PET-MAD proposed. Each functional has its own relaxations, but for the hybrids and any G₀W₀, which are on the r²SCAN+rVV10 structures. Of the checks against measurements that bear on such cells, HSE06 passed 1 and missed none, as the members' records say. A doped cell is one arrangement in one shape of cell, either of which can decide the sign of a change."], "members": [{"member": "Ba", "note": "As the cell repeats, its added Ta and In atoms form endless rows of sites under 4 Å apart. Its own record lists a doubt.", "r²SCAN+rVV10": 2.51, "PBEsol": 2.12, "LDA": 2.0, "HSE06": 3.64, "dielectric-dependent hybrid": 3.76}, {"member": "Ca", "note": "As the cell repeats, its added Ta and In atoms form endless rows of sites under 4 Å apart. Its own record lists a doubt.", "r²SCAN+rVV10": 2.64, "PBEsol": 2.3, "LDA": 2.15, "HSE06": 3.77, "dielectric-dependent hybrid": 3.86}, {"member": "Sr", "note": "As the cell repeats, its added Ta and In atoms form endless rows of sites under 4 Å apart. Its own record lists a doubt.", "r²SCAN+rVV10": 2.37, "PBEsol": 2.03, "LDA": 1.92, "HSE06": 3.5, "dielectric-dependent hybrid": 3.6}], "agreement": {"margin": 0.02, "all methods": {"on_each_member's_sign": {"agree": 3, "disagree": 0}, "on_each_pair's_order": {"agree": 3, "disagree": 0}}, "PBEsol against r²SCAN+rVV10": {"on_each_member's_sign": {"agree": 3, "disagree": 0}, "on_each_pair's_order": {"agree": 3, "disagree": 0}, "mean_difference": -0.357, "mean_absolute_difference_as_percent_of_the_mean_size": 14.2, "mean_absolute_difference_in_changes_between_members_as_percent_of_their_mean_size": 18.5}, "LDA against r²SCAN+rVV10": {"on_each_member's_sign": {"agree": 3, "disagree": 0}, "on_each_pair's_order": {"agree": 3, "disagree": 0}, "mean_difference": -0.483, "mean_absolute_difference_as_percent_of_the_mean_size": 19.3, "mean_absolute_difference_in_changes_between_members_as_percent_of_their_mean_size": 22.2}, "HSE06 against r²SCAN+rVV10": {"on_each_member's_sign": {"agree": 3, "disagree": 0}, "on_each_pair's_order": {"agree": 3, "disagree": 0}, "mean_difference": 1.13, "mean_absolute_difference_as_percent_of_the_mean_size": 45.1, "mean_absolute_difference_in_changes_between_members_as_percent_of_their_mean_size": 0.0}, "dielectric-dependent hybrid against r²SCAN+rVV10": {"on_each_member's_sign": {"agree": 3, "disagree": 0}, "on_each_pair's_order": {"agree": 3, "disagree": 0}, "mean_difference": 1.23, "mean_absolute_difference_as_percent_of_the_mean_size": 49.2, "mean_absolute_difference_in_changes_between_members_as_percent_of_their_mean_size": 11.1}}}]}